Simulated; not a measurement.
{"formula": "Na2NpSnO6", "space_group": "P2_1/c", "property": "magnetic ground state among collinear orders", "method": {"name": "r²SCAN+U (U = 1 eV on Np)", "program": "dft", "known_error": "Our tests don't give its error for the magnetic order of a compound of Np or Pu, and it can choose the wrong order, or give one to a crystal that really has none."}, "notes": ["The moments are spins alone, and a site's is that within a sphere whose radius is about 0.4 of its atom's shortest bond.", "A label such as O1 counts that element's sites, in the structure's order.", "The values with spin–orbit coupling rest on a further run, with no atom moved and the spins started along c. All the others leave it out. A small change in an actinide's spin doesn't show that the coupling matters little.", "The moments on neptunium are the spins alone, without the orbital moment, which opposes the spin and is usually as large or larger. The real moments on neptunium, and their order, may be quite different, or they may vanish.", "With spin–orbit coupling a gap in r²SCAN+U is usually too narrow, so it needn't be nearer the real one than the gap without."], "caution": "Some of these results are doubtful; see the notes after them.", "values": {"magnetic_order": "antiferromagnetic", "kind_of_order_is_decided_in_this_method": true, "net_moment_μB_per_formula_unit": 0.0, "site_moments_μB": {"Np": [1.04, -1.04], "O1": [0.04, -0.04], "O2": [0.04, -0.04], "O3": [0.04, -0.04]}, "with_spin_orbit": {"sizes_of_spin_moments_μB": {"Np": 0.96}}, "without_it_on_the_same_k_points": {"sizes_of_spin_moments_μB": {"Np": 1.04}}, "list_of_orders": [{"order": "spins opposed in all of the Np–Np pairs at 5.58 Å, half at 5.64 Å and all at 5.70 Å", "energy_meV_per_magnetic_atom": -1.4}, {"order": "the ground state's order (spins opposed in none of the Np–Np pairs at 5.58 Å, all at 5.64 Å and none at 5.70 Å)", "energy_meV_per_magnetic_atom": -1.3}, {"order": "spins opposed in none of the Np–Np pairs at 5.58 Å, half at 5.64 Å and all at 5.70 Å", "energy_meV_per_magnetic_atom": -1.1}, {"order": "spins opposed in all of the Np–Np pairs at 5.58 Å, half at 5.64 Å and none at 5.70 Å", "energy_meV_per_magnetic_atom": -0.8}, {"order": "parallel spins", "energy_meV_per_magnetic_atom": 0}]}, "structure": {"cell": {"a": 5.584, "b": 5.698, "c": 9.732, "beta": 124.9}, "sites": [["Na", "4e", 0.2591, 0.0375, 0.7506], ["Np", "2a", 0, 0, 0], ["Sn", "2d", 0.5, 0, 0.5], ["O", "4e", 0.1602, 0.0264, 0.2503], ["O", "4e", 0.25, 0.7057, 0.0471], ["O", "4e", 0.3433, 0.2056, 0.0461]], "relaxed_in": "r²SCAN+U (U = 1 eV on Np)", "starting_structure": "a calculated one from the Alexandria database"}, "ground_state": {"method": "r²SCAN+U", "program": "dft", "energy_above_hull_meV_per_atom": 33}, "notes_on_the_results": {"notes": ["By their coarse meshes of k-points, the list's energies can be several meV off.", "Spins are parallel out to 5.58 Å, and opposed in all of the Np–Np pairs at 5.64 Å and in none at 5.70 Å. The spins form alternating (001) layers, 4.0 Å apart.", "This is the lowest state found from nine collinear starts. The list's distances and energies, per Np, are from rougher runs with fewer k-points, on the structure relaxed from parallel spins. With the full k-points, and relaxed only where that promised a gain, this state lies 1.3 meV per Np below parallel spins. Relaxing this order promised next to no gain, so its structure is the one to which the parallel start relaxed. The order that is lowest in the list has no final run to set against this one, so the pattern of the opposed spins is in doubt. The list leaves out further states, from −0.6 up.", "The electrons with a U may settle in several states, and this is the lowest that a search found in this cell."]}}